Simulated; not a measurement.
{"property": "adsorption energy", "adsorbate": "WF6", "adsorbate_name": "tungsten hexafluoride", "adsorbate_formula": "F6W", "surface": "bare TaC(100)", "series": ["Adsorption of WF6 on the bare (100) faces of cubic nitrides and carbides, changing the compound"], "definition": "The energy of the slab with one adsorbate, less those of the relaxed clean slab and the free adsorbate, so that a negative one means binding. It has no zero-point, thermal or spin–orbit term.", "method": "Plane-wave PAW DFT, with a dipole correction and Gaussian smearing of 0.2 eV, extrapolated to none. r²SCAN+rVV10 relaxed the slabs at a cutoff of 570 eV with a shifted 3×3 mesh, and their energies are single points with a shifted 4×4 mesh. rev-vdW-DF2 and vdW-DF2 each relaxed the lowest structure and its references again, with no search of its own (so a looser form may be lower in it) and with the slab scaled to its own lattice, at 510 eV (570 for vdW-DF2). The free adsorbate is in a box, at Γ with 0.01 eV of smearing. The DFT code's cutoffs are the middle of a smooth edge, and its single points have its search for lower electronic states. The slab's runs have no spin, and that with the adsorbate was tested for a magnetic state.", "slab": "The slab was cut from the bulk crystal, with 4 atomic layers. The lowest 2 are held at the bulk's places. Its cell has 52 Ta and 52 C, and one adsorbate on one side, which is 0.78 per nm².", "search": "The learned potential PET-MAD with D3 and another learned potential proposed poses from 240 starts and 48 further moves. DFT took a few steps in 4 trials, and went on to relax 1. The search was for the whole molecule, and didn't look for its reactions, whose products may lie much lower. Starts were put in contact, so a barrier may lie between the gas and a structure here.", "known_errors": "Against 5 measured energies of small molecules on RuO₂, IrO₂ and TiN, r²SCAN+rVV10 failed our check. It missed them by 0.47 eV on average (41% of their mean), mostly binding too strongly. The other methods' errors in the energies were 31% in rev-vdW-DF2, 17% in vdW-DF2 and 36% in RPBE. None of those adsorbates had F or W. Against the RPA on its own structures, on Cu, Ru, Mo and TiN, r²SCAN+rVV10 bound molecules more strongly by 0.42 eV on average (44%, in 38 cases), and atoms and radicals by 0.45 eV (12%, in 17). rev-vdW-DF2 did so by 21% and 13%. In 70 random cases, two searches that were at least as thorough as this one differed by over 0.05 eV in five (by up to 1.2 eV, or about 50%), and in a sixth only one of them found a minimum with the molecule whole. So a lower structure is missed in a few per cent or more. In 25 cases, 1.3 to 2 times the area moved the energy by 0.02 eV on average (1%), and 0.19 at most. On ten metallic faces two more held layers moved CO's and O's energies by 0.06 eV on average (2%), and by 0.13 at most.", "adsorption_energy_eV": {"r²SCAN+rVV10": -3.66, "rev-vdW-DF2": -3.01, "vdW-DF2": -2.79}, "agreement": "The 3 functionals agree on the sign. They span 0.87 eV, or 24% of r²SCAN+rVV10's value.", "log10_of_the_desorption_rate_per_s": {"about": "Only an estimate, which takes the binding energy for the barrier. Its prefactor of 1e16 per second is assumed, and could be off by two or three powers of ten. Each 0.1 eV of error in the energy is about another, and r²SCAN+rVV10 mostly binds too strongly, so the true rate is probably higher, and may lie outside the range. A reaction may come first.", "150 °C": {"r²SCAN+rVV10": -28, "range_over_the_functionals": [-28, -17]}, "300 °C": {"r²SCAN+rVV10": -16, "range_over_the_functionals": [-16, -9]}}, "in_r²SCAN+rVV10": {"geometry": {"about": "A bond here is a distance within 0.4 Å of the sum of two covalent radii, or 0.3 Å with H.", "binding": "Its W is bonded to 1 C of the surface; 4 of its F are each bonded to 1 Ta of the surface.", "bonds_to_the_surface": {"adsorbate W (which had bonds to 6 F) to surface C (which had bonds to 5 Ta)": {"ang": [2.06], "bond_index_ICOBI": [0.83]}, "adsorbate F (which had bonds to 1 W) to surface Ta (which had 5 C among its neighbours)": {"ang": [2.11, 2.11, 2.16, 2.16], "bond_index_ICOBI": [0.37, 0.37, 0.32, 0.32]}}, "height_of_its_lowest_F_over_the_outermost_C_and_Ta_ang": 2.07, "its_most_changed_bonds_free_and_adsorbed_ang": {"W–F": [[1.838, 2.105], [1.838, 2.105], [1.838, 2.035], [1.838, 2.034]]}, "largest_move_in_the_slab_but_for_H_ang": {"Ta": 0.24}, "shortest_distance_to_its_periodic_images_ang": 7.38}, "parts_of_the_energy_eV": {"straining_the_slab": 0.94, "straining_the_adsorbate": 5.38, "joining_the_two_in_those_shapes": -9.98}, "rVV10's_term_within_the_whole_eV": -0.56, "bader_charges_e": {"net_on_the_adsorbate's_atoms": -1.39, "at_its_closest_bonds_before_and_after": {"adsorbate W (which had bonds to 6 F)": [3.51, 2.69], "surface C (which had bonds to 5 Ta)": [-1.88, -1.9], "adsorbate F (which had bonds to 1 W)": [-0.58, -0.72], "surface Ta (which had 5 C among its neighbours)": [1.98, 2.18]}}, "dipole_of_the_free_adsorbate_debye": 0.0, "work_function_clean_and_covered_eV": [3.62, 5.04], "d_band_centre_of_the_clean_site_from_the_fermi_level_eV": {"Ta": 0.38}, "structure": {"about": "In Å, from the slab's nearest atom, with z along the outward normal.", "cell_ang": [[11.354, 0.0, 0.0], [0.0, 11.354, 0.0], [0.0, 0.0, 28.0]], "adsorbate": ["W 0.19 0.28 2.03", "F 2.17 -0.18 1.98", "F -0.13 -0.20 3.84", "F 1.16 1.74 2.72", "F 0.33 -1.82 1.94", "F -0.99 1.94 1.98", "F -1.81 -0.39 1.94"], "nearest_atoms_of_the_slab": ["C 0.00 0.00 0.00", "Ta 0.42 -2.33 -0.10", "Ta -2.31 -0.49 -0.11", "Ta -0.51 2.21 -0.11", "Ta 2.23 0.37 -0.11", "C -2.69 1.71 -0.14", "C 2.61 -1.83 -0.14", "C 1.73 2.60 -0.08", "C -1.79 -2.67 -0.09", "C 4.36 0.82 -0.06", "C -0.92 4.35 -0.06", "C 0.84 -4.42 -0.05", "C -4.40 -0.92 -0.06", "Ta -3.12 3.90 -0.25", "Ta 4.81 -1.37 -0.26"]}}, "as_the_other_functionals_relaxed_it": {"rev-vdW-DF2": {"lattice_longer_by_percent": 0.2, "bond_from_its_W_to_C_ang": 2.08}, "vdW-DF2": {"lattice_longer_by_percent": 2.3, "bond_from_its_W_to_C_ang": 2.09}}, "orbital_levels_from_the_vacuum_eV": {"about": "An empty level within 1.2 eV of the vacuum is left out.", "r²SCAN+rVV10": {"free_adsorbate": {"highest_filled": -11.17, "lowest_empty": -5.23}}}, "runs_below": "They are those on the slab with its adsorbate, and any that ran out of memory. The references' had like inputs, and are left out with their warnings. The first steps were stopped after six on purpose, which the DFT code can call a failure.", "run_times": ["run in the DFT code that needed more memory, 7 runs: 176 to 583 s each on 8 vCPUs (AMD EPYC, Intel Xeon).", "relaxations with a learned potential, and not DFT (111 atoms): 35 s on one shared H100.", "search for poses with the learned potential PET-MAD-S 1.6.0 and D3 (111 atoms): 875 s on 16 vCPUs (AMD EPYC).", "r²SCAN+rVV10 first steps from several poses in the DFT code (111 atoms): 3,622 s on 16 vCPUs (Intel Xeon).", "r²SCAN+rVV10 single point (111 atoms): 1,450 s on 32 vCPUs (AMD EPYC).", "run in the DFT code that needed more memory: 1,118 s on 16 vCPUs (AMD EPYC).", "rev-vdW-DF2 relaxation (111 atoms): 280 s on 16 vCPUs (AMD EPYC).", "rev-vdW-DF2 single point (111 atoms): 460 s on 16 vCPUs (Intel Xeon).", "vdW-DF2 relaxation (111 atoms): 532 s on 16 vCPUs (Intel Xeon).", "vdW-DF2 single point (111 atoms): 675 s on 16 vCPUs (Intel Xeon)."]}